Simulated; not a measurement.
{"material": "amorphous Al₅₃Mg₄₇ oxynitride with 7% N", "nominal_atomic_percent": {"Al": 23.85, "Mg": 21.15, "N": 3.85, "O": 51.15}, "how_its_cells_were_made": "The learned potential PET-MAD-S 1.6 cooled 6 melts of about 100 atoms (starting temperature 3000 to 3700 K) at 66 to 81 K/ps, with its pressure corrected to DFT's, to 45% of their starting temperature, and then to 300 K in a few ps. VASP, in r²SCAN+rVV10 without spin, then relaxed each glass's atoms and volume at 0 K. Springs kept the hot anions from pairing. So fast a quench leaves more disorder than a real glass has, and the composition may really crystallise or unmix.", "cell": "Number 1 of 6. One cell's values scatter about the glass's.", "atoms_in_the_cell": {"Al": 24, "Mg": 21, "N": 4, "O": 51}, "structure": {"method": "A learned potential's quench, last relaxed in r²SCAN+rVV10 by our DFT code.", "cubic_cell_side_angstrom": 10.48, "positions_angstrom": {"Al": [[4.53, 6.48, 1.87], [6.71, 8.12, 3.79], [4.43, 2.78, 5.85], [4.73, 9.57, 9.55], [9.43, 4.33, 6.26], [4.84, 3.37, 2.98], [1.13, 10.15, 2.86], [9.91, 8.67, 5.15], [5.04, 6.68, 8.87], [0.98, 3.29, 9.79], [7.23, 3.3, 4.88], [9.14, 2.04, 8.34], [7.82, 6.65, 8.48], [0.17, 10.19, 7.72], [3.17, 1.28, 4.0], [7.68, 6.58, 5.53], [5.9, 4.59, 0.31], [2.56, 7.15, 10.08], [7.05, 10.26, 1.65], [2.89, 4.91, 7.62], [1.84, 6.69, 2.56], [5.44, 8.47, 6.43], [9.3, 5.08, 0.62], [6.51, 0.49, 4.88]], "Mg": [[9.53, 8.32, 2.54], [7.84, 9.48, 7.77], [4.33, 5.85, 4.92], [6.52, 1.31, 9.93], [9.15, 5.67, 3.32], [7.91, 3.02, 1.92], [9.54, 8.02, 10.14], [0.32, 5.73, 8.73], [2.82, 8.47, 4.47], [3.39, 0.13, 6.97], [3.95, 2.42, 9.11], [6.63, 3.77, 7.94], [1.34, 2.68, 6.64], [1.51, 9.6, 9.95], [0.53, 3.51, 3.41], [1.06, 6.06, 5.35], [2.37, 7.85, 7.18], [2.33, 1.64, 1.45], [9.73, 1.12, 5.25], [9.53, 0.55, 0.36], [7.21, 7.45, 0.78]], "N": [[3.28, 6.33, 8.65], [8.58, 7.66, 4.22], [8.18, 4.87, 5.04], [5.92, 7.17, 5.21]], "O": [[4.45, 0.58, 8.64], [7.73, 1.31, 1.1], [2.78, 5.83, 6.13], [10.38, 5.68, 6.8], [1.08, 8.02, 5.49], [0.5, 4.76, 0.07], [8.12, 7.42, 6.99], [3.86, 3.46, 7.44], [1.41, 3.99, 8.16], [5.45, 6.38, 0.1], [10.46, 1.41, 7.28], [5.3, 8.35, 8.28], [7.58, 4.47, 0.62], [0.84, 5.56, 3.48], [0.92, 7.54, 9.62], [6.64, 9.91, 3.39], [3.94, 1.98, 2.49], [8.6, 3.53, 7.61], [10.02, 2.26, 9.84], [8.47, 9.27, 1.27], [1.84, 9.75, 7.87], [4.87, 4.68, 1.8], [6.1, 3.21, 6.21], [6.54, 3.18, 3.27], [0.0, 3.2, 5.32], [2.78, 1.7, 5.81], [6.35, 5.67, 8.25], [3.75, 8.86, 6.13], [6.52, 9.83, 6.23], [7.67, 8.11, 9.45], [9.51, 4.01, 2.24], [2.84, 6.41, 1.14], [1.46, 1.78, 3.25], [5.85, 10.08, 0.34], [7.82, 0.93, 8.56], [6.0, 7.43, 2.33], [9.04, 5.92, 9.44], [9.5, 9.7, 6.51], [10.05, 9.83, 9.32], [3.45, 6.86, 3.43], [3.31, 8.78, 10.21], [4.12, 3.92, 4.49], [10.2, 10.05, 3.96], [5.67, 3.18, 9.72], [2.75, 10.11, 3.57], [4.91, 1.24, 4.88], [1.05, 8.26, 2.55], [9.08, 6.68, 1.47], [0.97, 0.15, 1.14], [2.42, 2.44, 10.23], [7.89, 1.61, 4.92]]}}, "density": {"method": "The volume that VASP's r²SCAN+rVV10 gave after the learned potential's quench.", "known_error": "It was 4% from the measured density (root mean square) in 45 oxide glasses and dense films.", "g_per_cm3": 2.93}, "thermal_conductivity": {"method": "Calculated by the harmonic theory of Allen and Feldman, in r²SCAN+rVV10 without spin, by our plane-wave PAW DFT code. That relaxed the cell's atoms again at its volume, to 0.003 eV/Å, and found its force constants by perturbation theory, at 500 eV and Γ. They were interpolated to 4×4×4 wavevectors, with the long-ranged forces of the Born charges. A mode's diffusivity sums its couplings to the others by the heat flux, and we gave that sum's delta function a Gaussian's standard deviation of 1.4 meV, which is four spacings of the lower half of the modes. The modes have Bose–Einstein statistics, and the structure is frozen at every temperature. Anharmonicity, the long free paths of sound waves, any electrons' heat and a film's interfaces are left out.", "known_error": "It usually reads low, and it failed its check on films. For about 55 bulk oxide glasses at room temperature, it gave a median 0.8 of the measured value, and 0.65 to 1.1 for eight in ten. About a quarter of those were measured as diffusivities, which we multiplied by our own heat capacities. For 19 oxide and nitride films the median was 0.8 too, but that range was 0.5 to 1.6, and it predicted the changes between one laboratory's films no better than assuming none. In–Zn and In–Ga–Zn oxides read 0.45 to 0.75, and no oxide of Hf or Zr could be checked. Other temperatures are nearly unchecked, and the cold values can be much lower still, as Si₃N₄'s was at 100 K.", "at_300_k_w_per_m_k": 1.48, "along_x_y_and_z_at_300_k_w_per_m_k": [1.46, 1.48, 1.51], "by_temperature_w_per_m_k": {"100 K": 0.614, "150 K": 0.953, "200 K": 1.19, "250 K": 1.36, "300 K": 1.48, "400 K": 1.63, "500 K": 1.72, "600 K": 1.77}}, "dielectric_response": {"method": "Perturbation theory in r²SCAN+rVV10 by our DFT code, on a shifted 2×2×2 mesh, with the ions' part from the harmonic modes at Γ. One soft mode can dominate that part in a cell.", "known_error": "These weren't themselves checked against measurements. In 356 oxide cells both constants were a median 2% above those of a method in VASP, whose static constant erred by about 25% against measured oxides. That one was 1.6 to 1.8 times too high for five of nine films with much La or Zr, and only 0.4 to 0.6 of the four highest measured constants, those of Nb₂O₅, SrTa₂O₆, LaLuO₃ and a bismuth borate.", "electronic_dielectric_constant": 2.86, "static_dielectric_constant": 8.6, "mean_born_charges_e": {"Al": 2.55, "Mg": 1.97, "N": -2.12, "O": -1.84}}, "run_times": ["r²SCAN+rVV10 relaxation, perturbation theory with a field and Allen–Feldman sums in our DFT code (100 atoms): 373 s on 16 vCPUs (AMD EPYC)."]}